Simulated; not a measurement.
{"formula": "Rb6AuI3Cl2", "space_group": "C2/m", "property": "Bader charges", "method": {"name": "r²SCAN+rVV10, with Bader's analysis of the density", "program": "our DFT code", "known_error": "In our tests on over 100 crystals, our DFT code's and VASP's mean charges of an element differed by 0.01 e in the median, and by about 0.3 e at most, in perchlorates, where our DFT code's match a calculation with all the electrons."}, "notes": ["A Bader charge is not an oxidation state: in a salt it's usually smaller, and in an alloy it also counts how the atoms share the space.", "Our own script averages the atoms' charges, and gives any maximum of the density on a bond between two like atoms of a non-metal or metalloid to those atoms.", "The values leave out spin–orbit coupling.", "The remaining notes are on the crystal's structure and ground state.", "In our tests on compounds of Rh, Ir, Pd, Pt or Au with oxygen or a halogen, the gap in r²SCAN+rVV10 was typically 30 to 50% narrower than HSE06's, which may itself be too wide.", "With spin–orbit coupling a gap in r²SCAN+rVV10 is usually too narrow, so it needn't be nearer the real one than the gap without."], "values": {"mean_charges_e": {"Rb": 0.83, "Au": -0.79, "I": -0.81, "Cl": -0.86}, "mean_basin_volumes_Å3": {"Rb": 29.9, "Au": 52.1, "I": 61.8, "Cl": 42.2}}, "structure": {"cell": {"a": 21.471, "b": 4.922, "c": 9.872, "beta": 103.16}, "sites": [["Rb", "4i", 0.1646, 0, 0.1044], ["Rb", "4i", 0.173, 0, 0.5683], ["Rb", "4i", 0.491, 0, 0.7561], ["Au", "2a", 0, 0, 0], ["I", "2c", 0, 0, 0.5], ["I", "4i", 0.336, 0, 0.1663], ["Cl", "4i", 0.3315, 0, 0.6631]], "relaxed_in": "r²SCAN+rVV10", "starting_structure": "a calculated one from the Alexandria database"}, "ground_state": {"method": "r²SCAN+rVV10", "program": "our DFT code", "energy_above_hull_meV_per_atom": 34, "magnetic_order": "none"}, "run_times": {"this_property": ["Our DFT code, r²SCAN+rVV10 single point with Bader charges (12 atoms, 96 k-points): 20 s on 16 vCPUs (Intel Xeon)."]}}